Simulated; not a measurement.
{"material": "amorphous SiO₂/largely crystalline HfO₂ with an oxide layer of 50% Be and 50% V, at 10.9×10¹⁴ cations/cm²", "family": "thinner and thicker dipole layers between amorphous silica and largely crystalline hafnia", "design": {"dopant": "V", "codopant": "Be", "share": 50, "cations": 12}, "added_cations_1e14_per_cm2": {"Be": 5.44, "V": 5.44}, "method": "Learned potentials made this structure. NEP89 quenched the two films, and PET-MAD relaxed them, and then, with every mass set to 25 u, melted the middle of the stack at 5000 K, held it at 3200 K for 4.5 ps, cooled it to 1400 K in 9 ps and then to 100 K, and relaxed it. r²SCAN at 500 eV (PAW, Γ point, dipole correction) then relaxed it for up to 12 steps, towards 0.12 eV/Å. Atoms tagged 0 stayed where the potentials put them, and those tagged 2 moved as one body. The undoped stacks' and crystalline oxides' values were calculated beforehand in the DFT code, with the same PAW files. A threshold shift is the vacuum step of a blank, which is the same stack with a layer of HfO₂, less this stack's. The blank's layer has as many cations as this one. What HSE06 adds to the blank is taken from a blank with eight. No cell was tested for whether bonds still join the silica to the hafnia.", "check_against_measurements": "At this dose the method failed its check. With La, Al and Y, mean shifts from the blank were 0.37 V off, where predicting no shift gives 0.29, though the three came out in the measured order. From the stack with no layer, which wasn't the check's zero, they were 0.20 V off. The measured values were interpolated or scaled from other doses, and the other elements and quantities are unchecked at this one. No measured shift was compared for Be. No measured shift was compared for V.", "limits": "There is no silicon channel, gate metal or fixed charge, and the layer was put at the interface by hand. The potentials have no explicit long-range electrostatics. PET-MAD's energies favour large dipoles more than r²SCAN's do, so it probably exaggerates differences between layers. The slab's free faces can set its gap. The melt's height is fixed by an assumed volume for each oxide, which the added thickness mostly repeats.", "note": "This is one small glass. Its step scatters from glass to glass by 0.6 to 1.2 V, depending on the layer, so only the mean of many is a prediction. A state's shares are as the DFT code divides it among the atoms, and another division would give other shares.", "zero_of_the_shifts": "The blank only adds HfO₂ to HfO₂, which should shift nothing, yet its vacuum step lies 0.41 ± 0.05 V from that of the stack with no layer, for an unknown cause. So the zero of these shifts is unsure by about that much, and those from the blank were mostly more negative than the measured ones. This layer's mean shift is negative from the blank and positive from the stack with no layer, so the calculation doesn't show which way it moves a threshold.", "threshold_shift_of_all_cells_V": {"mean": -0.042, "standard_error": 0.078, "cells": 124, "mean_from_the_stack_with_no_layer": 0.357}, "r2SCAN": {"vacuum_step_hafnia_less_silica_eV": -2.27, "slab_gap_eV": 2.069, "highest_filled_state_shares": {"Si": 0.03, "O": 0.95, "Hf": 0.0, "V": 0.0, "Be": 0.02}, "lowest_empty_state_shares": {"Si": 0.0, "O": 0.28, "Hf": 0.02, "V": 0.7, "Be": 0.0}, "threshold_shift_V": 1.224, "largest_force_left_eV_per_angstrom": 0.089, "dopants": {"Be": {"effective_coordination_number": 3.11, "oxygen_bond_angstrom": 1.562, "share_of_its_oxygens_on_Si": 0.25, "share_of_its_oxygens_on_Hf": 0.38}, "V": {"effective_coordination_number": 3.63, "oxygen_bond_angstrom": 1.697, "share_of_its_oxygens_on_Si": 0.05, "share_of_its_oxygens_on_Hf": 0.55}}, "Si_O_Si_bridges": 44, "oxygens_on_one_Si": 8, "O_O_bonds": 0}, "structure_from_the_learned_potentials": {"cell_angstrom": [10.5, 10.5, 30.0], "elements": "Si O O Si Si Si Si O O Si Si O Si O O O O O O Si O O Si O O O O Si O Si O Si O O O O O O Si O O O Si O Si O Si Si O Si O Si Si O O Si O O O O O O O Si O Si O O O O O O O O O Hf Hf Hf O O O Hf O Hf O Hf O Hf Hf Hf O O O Hf O O Hf Hf O O Hf Hf O O O Hf O O Hf O O Hf O O O O O Hf Hf O O Hf O O Hf O O Hf Hf O O O O O O O O O O O Hf O O O O O V V Be Be Be V O V O O Be O O O O O O O Be O O O V O V O O O Be O O", "tags": "000110000011010101110110011001011111011101001111100011011110010010101010121212222212222122112112112121211122111211212122112212222111211211211122111111111111111111111111111111111", "positions_angstrom": [[0.76, 0.581, 5.971], [4.452, 4.374, 8.137], [8.65, 3.185, 6.86], [3.771, 3.494, 12.33], [10.053, 5.217, 10.338], [4.683, 7.5, 6.67], [5.706, 1.906, 6.063], [0.191, 9.733, 6.678], [2.17, 0.05, 5.318], [8.631, 1.666, 6.271], [6.144, 7.01, 10.637], [4.564, 7.054, 10.383], [9.533, 9.768, 7.82], [2.688, 4.531, 12.968], [4.379, 6.017, 6.058], [0.723, 4.493, 11.217], [1.183, 1.844, 6.896], [1.578, 0.49, 10.904], [8.842, 5.393, 11.377], [7.993, 1.589, 11.971], [5.341, 3.475, 5.799], [5.692, 10.123, 9.392], [7.545, 4.594, 11.868], [3.704, 10.429, 7.573], [3.813, 7.754, 8.026], [4.225, 10.151, 11.539], [10.485, 6.747, 9.985], [9.352, 4.511, 7.464], [2.787, 3.875, 6.16], [1.349, 5.264, 12.515], [4.206, 8.718, 5.68], [7.566, 3.118, 16.896], [10.207, 10.073, 9.249], [5.004, 3.469, 13.37], [8.033, 1.903, 13.538], [6.795, 0.55, 11.602], [7.197, 1.58, 5.521], [6.416, 8.462, 11.343], [3.276, 4.283, 9.29], [6.359, 5.657, 11.518], [8.646, 0.603, 7.513], [3.927, 3.954, 10.741], [1.56, 3.396, 7.108], [2.054, 3.38, 8.653], [3.29, 7.22, 9.435], [7.29, 6.846, 19.08], [0.922, 7.718, 10.915], [3.152, 0.832, 11.107], [2.168, 8.237, 9.999], [7.62, 7.162, 7.819], [9.89, 1.242, 5.278], [4.726, 0.668, 8.604], [5.779, 9.938, 11.027], [3.196, 1.986, 12.219], [8.622, 8.436, 7.816], [0.047, 10.444, 10.79], [7.082, 6.86, 9.317], [3.791, 1.393, 9.704], [3.98, 2.995, 15.909], [9.582, 4.357, 9.06], [0.354, 4.46, 6.828], [0.09, 8.972, 11.509], [4.675, 0.869, 5.344], [4.265, 4.461, 6.512], [9.41, 0.952, 11.394], [3.661, 10.243, 5.948], [2.602, 5.765, 9.329], [8.454, 5.859, 7.235], [1.572, 6.815, 12.094], [5.608, 1.663, 7.68], [7.588, 3.072, 11.294], [6.298, 7.531, 6.932], [0.174, 6.302, 16.545], [6.49, 1.502, 24.72], [9.984, 5.983, 18.968], [5.052, 1.501, 23.194], [3.383, 3.248, 20.506], [10.307, 4.997, 23.19], [6.164, 10.25, 22.907], [8.934, 4.995, 24.658], [3.638, 6.757, 22.715], [10.302, 1.501, 23.191], [7.43, 1.5, 20.546], [5.049, 8.502, 23.2], [3.636, 10.254, 22.712], [7.637, 10.25, 24.292], [8.896, 3.241, 22.707], [3.229, 6.953, 20.616], [7.64, 6.749, 24.292], [7.64, 3.246, 24.29], [7.52, 9.731, 15.857], [2.2, 1.532, 20.778], [3.678, 8.506, 24.672], [8.902, 10.364, 17.193], [7.575, 4.936, 20.634], [8.89, 6.751, 22.708], [0.678, 1.682, 19.398], [8.654, 10.182, 20.587], [1.238, 8.502, 24.719], [10.123, 4.938, 21.128], [2.387, 6.751, 24.297], [8.553, 3.182, 20.684], [6.173, 3.249, 22.899], [9.993, 1.541, 21.122], [7.28, 10.062, 18.778], [5.85, 1.332, 19.209], [0.923, 3.249, 22.899], [6.495, 4.997, 24.72], [0.053, 4.164, 17.56], [0.814, 2.264, 17.314], [8.486, 6.772, 14.663], [2.389, 3.249, 24.293], [3.633, 6.506, 16.311], [9.739, 0.271, 19.005], [0.916, 6.751, 22.906], [2.208, 8.593, 20.742], [0.914, 10.252, 22.906], [8.716, 6.816, 20.61], [2.385, 10.252, 24.296], [8.93, 8.501, 24.662], [0.27, 10.356, 16.362], [3.247, 10.253, 20.628], [3.68, 1.502, 24.668], [3.645, 3.248, 22.711], [6.102, 5.194, 19.219], [6.165, 6.752, 22.909], [1.243, 4.998, 24.719], [10.301, 8.502, 23.192], [5.056, 4.998, 23.195], [8.766, 4.201, 16.689], [4.174, 2.532, 18.689], [7.423, 8.529, 20.874], [8.886, 10.252, 22.705], [1.482, 3.658, 19.402], [9.59, 3.098, 19.044], [6.49, 8.5, 24.722], [1.858, 0.006, 18.798], [4.775, 1.558, 21.008], [1.237, 1.504, 24.721], [4.907, 4.65, 20.78], [5.991, 8.464, 19.418], [4.684, 10.126, 19.212], [3.684, 5.0, 24.664], [8.93, 1.496, 24.665], [2.362, 5.169, 20.982], [5.52, 0.98, 17.096], [10.167, 6.628, 14.77], [1.812, 10.277, 17.074], [7.453, 3.125, 14.165], [4.219, 1.938, 17.091], [7.289, 5.912, 14.296], [2.12, 2.734, 15.92], [0.307, 8.016, 14.41], [5.299, 6.7, 16.283], [0.291, 5.321, 13.764], [4.681, 6.784, 19.184], [2.813, 7.345, 17.282], [1.504, 2.351, 14.529], [9.775, 8.458, 17.936], [5.6, 8.318, 17.126], [8.262, 1.669, 16.941], [4.758, 8.465, 21.104], [7.557, 4.565, 13.516], [2.405, 8.735, 16.786], [5.097, 3.262, 14.887], [1.618, 4.34, 16.286], [5.95, 5.434, 17.16], [5.035, 9.882, 14.88], [0.28, 7.161, 18.033], [1.988, 6.97, 18.568], [5.86, 9.926, 16.215], [2.929, 0.982, 16.56], [6.618, 3.202, 15.528], [6.795, 3.282, 18.392], [1.006, 4.698, 20.477], [9.903, 8.46, 20.984], [5.903, 6.47, 14.733]]}, "structure_after_r2SCAN": {"cell_angstrom": [10.5, 10.5, 30.0], "elements": "Si O O Si Si Si Si O O Si Si O Si O O O O O O Si O O Si O O O O Si O Si O Si O O O O O O Si O O O Si O Si O Si Si O Si O Si Si O O Si O O O O O O O Si O Si O O O O O O O O O Hf Hf Hf O O O Hf O Hf O Hf O Hf Hf Hf O O O Hf O O Hf Hf O O Hf Hf O O O Hf O O Hf O O Hf O O O O O Hf Hf O O Hf O O Hf O O Hf Hf O O O O O O O O O O O Hf O O O O O V V Be Be Be V O V O O Be O O O O O O O Be O O O V O V O O O Be O O", "tags": "000110000011010101110110011001011111011101001111100011011110010010101010121212222212222122112112112121211122111211212122112212222111211211211122111111111111111111111111111111111", "positions_angstrom": [[0.76, 0.581, 5.971], [4.452, 4.374, 8.137], [8.65, 3.185, 6.86], [3.72, 3.441, 12.301], [10.049, 5.19, 10.345], [4.683, 7.5, 6.67], [5.706, 1.906, 6.063], [0.191, 9.733, 6.678], [2.17, 0.05, 5.318], [8.631, 1.666, 6.271], [6.142, 6.971, 10.625], [4.564, 6.989, 10.364], [9.533, 9.768, 7.82], [2.651, 4.463, 12.992], [4.379, 6.017, 6.058], [0.74, 4.454, 11.182], [1.183, 1.844, 6.896], [1.571, 0.446, 10.871], [8.854, 5.305, 11.414], [7.983, 1.519, 11.935], [5.341, 3.475, 5.799], [5.673, 10.092, 9.376], [7.531, 4.514, 11.842], [3.704, 10.429, 7.573], [3.813, 7.754, 8.026], [4.207, 10.112, 11.526], [10.466, 6.728, 10.028], [9.352, 4.511, 7.464], [2.787, 3.875, 6.16], [1.324, 5.2, 12.507], [4.206, 8.718, 5.68], [7.372, 2.785, 16.811], [10.203, 10.023, 9.254], [4.954, 3.364, 13.336], [8.009, 1.807, 13.504], [6.772, 0.501, 11.575], [7.197, 1.58, 5.521], [6.386, 8.421, 11.341], [3.269, 4.281, 9.276], [6.375, 5.617, 11.505], [8.646, 0.603, 7.513], [3.895, 3.942, 10.738], [1.56, 3.396, 7.108], [2.054, 3.38, 8.653], [3.288, 7.198, 9.424], [7.025, 6.462, 18.978], [0.928, 7.683, 10.944], [3.135, 0.79, 11.086], [2.178, 8.199, 10.038], [7.62, 7.162, 7.819], [9.89, 1.242, 5.278], [4.726, 0.668, 8.604], [5.757, 9.893, 11.004], [3.131, 1.943, 12.201], [8.622, 8.436, 7.816], [0.046, 10.396, 10.786], [7.093, 6.838, 9.318], [3.8, 1.388, 9.711], [3.809, 2.724, 15.81], [9.582, 4.357, 9.06], [0.354, 4.46, 6.828], [0.105, 8.942, 11.535], [4.675, 0.869, 5.344], [4.265, 4.461, 6.512], [9.404, 0.897, 11.379], [3.661, 10.243, 5.948], [2.582, 5.756, 9.309], [8.454, 5.859, 7.235], [1.55, 6.761, 12.131], [5.608, 1.663, 7.68], [7.581, 3.001, 11.253], [6.298, 7.531, 6.932], [-0.057, 6.008, 16.46], [6.206, 1.116, 24.613], [9.762, 5.603, 18.891], [4.768, 1.115, 23.088], [3.119, 2.884, 20.405], [10.023, 4.611, 23.083], [5.88, 9.864, 22.801], [8.65, 4.609, 24.552], [3.354, 6.371, 22.608], [10.018, 1.115, 23.085], [7.177, 1.132, 20.439], [4.765, 8.116, 23.093], [3.352, 9.868, 22.605], [7.353, 9.864, 24.186], [8.612, 2.855, 22.6], [2.963, 6.602, 20.508], [7.356, 6.363, 24.186], [7.356, 2.86, 24.184], [7.279, 9.41, 15.752], [1.946, 1.154, 20.666], [3.394, 8.12, 24.565], [8.676, 10.021, 17.083], [7.306, 4.556, 20.529], [8.606, 6.365, 22.601], [0.426, 1.304, 19.288], [8.393, 9.807, 20.471], [0.954, 8.116, 24.613], [9.856, 4.519, 21.025], [2.103, 6.365, 24.19], [8.308, 2.815, 20.571], [5.889, 2.863, 22.792], [9.735, 1.159, 21.011], [7.032, 9.703, 18.676], [5.607, 0.964, 19.11], [0.639, 2.863, 22.792], [6.211, 4.611, 24.613], [-0.152, 3.799, 17.483], [0.598, 1.921, 17.196], [8.309, 6.642, 14.589], [2.105, 2.863, 24.187], [3.379, 6.186, 16.188], [9.506, -0.12, 18.902], [0.632, 6.365, 22.8], [1.937, 8.237, 20.67], [0.63, 9.866, 22.799], [8.433, 6.441, 20.502], [2.101, 9.866, 24.189], [8.646, 8.115, 24.556], [0.058, 9.974, 16.288], [2.997, 9.879, 20.52], [3.396, 1.116, 24.562], [3.361, 2.862, 22.604], [5.829, 4.816, 19.116], [5.881, 6.366, 22.802], [0.959, 4.612, 24.613], [10.017, 8.116, 23.085], [4.772, 4.612, 23.089], [8.573, 3.865, 16.611], [3.964, 2.229, 18.59], [7.154, 8.158, 20.766], [8.602, 9.866, 22.599], [1.233, 3.279, 19.319], [9.35, 2.705, 18.935], [6.206, 8.114, 24.616], [1.634, -0.361, 18.662], [4.509, 1.179, 20.902], [0.953, 1.118, 24.614], [4.635, 4.289, 20.699], [5.73, 8.092, 19.306], [4.44, 9.764, 19.1], [3.4, 4.614, 24.558], [8.646, 1.11, 24.558], [2.083, 4.825, 20.864], [5.296, 0.655, 16.995], [9.991, 6.452, 14.691], [1.633, 9.979, 16.936], [7.314, 2.98, 14.099], [4.028, 1.648, 16.977], [7.126, 5.761, 14.222], [1.941, 2.464, 15.832], [0.163, 7.844, 14.403], [5.048, 6.37, 16.189], [0.2, 5.189, 13.705], [4.418, 6.415, 19.079], [2.561, 7.057, 17.13], [1.305, 2.135, 14.438], [9.429, 8.074, 17.858], [5.367, 7.971, 17.036], [8.052, 1.328, 16.856], [4.483, 8.1, 20.992], [7.466, 4.425, 13.487], [2.339, 8.496, 16.636], [4.957, 3.042, 14.827], [1.438, 4.053, 16.277], [5.707, 5.099, 17.06], [4.813, 9.544, 14.786], [-0.007, 6.822, 17.958], [1.725, 6.74, 18.422], [5.626, 9.587, 16.127], [2.727, 0.73, 16.458], [6.449, 2.928, 15.448], [6.581, 2.932, 18.29], [0.74, 4.329, 20.373], [9.634, 8.071, 20.87], [5.714, 6.244, 14.658]]}, "run_times": ["melt and quench of 2 cells with the learned potential PET-MAD, 64 runs (177 atoms): 2,160 to 5,797 s each on 4 vCPUs (AMD EPYC, Intel Xeon).", "r²SCAN relaxation, 128 runs (177 atoms): 133 to 955 s each on 16 vCPUs (AMD EPYC, Intel Xeon).", "HSE06 single point, 4 runs (177 atoms): 702 to 1,275 s each on 16 vCPUs (AMD EPYC, Intel Xeon)."]}